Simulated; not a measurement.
{"fragment": "SiC(CH3)(NCH3)2", "formula": "SiC4H9N2", "face": "Co(0001)", "about": "Part of a network of reactions for the thermal atomic layer deposition of Co on itself. The slab was cut from the crystal at rev-vdW-DF2's lattice (a = 2.478, c = 4.003 Å), and is 6.0 Å thick, with its lowest 50% of atoms held. It's a magnet in rev-vdW-DF2, with up to 1.7 μB on an atom, and the learned potentials that proposed its structures take no spin. In rev-vdW-DF2's tests of this slab with Cl, CO and an adatom, a finer k-mesh than the energies' moved an energy of adsorption by up to 0.02 eV (1.2%), a wider cell (where the site was the same) by 0.01 eV (0.7%), and more held layers by 0.02 eV (0.9%), where the percentages are of those energies' mean size. r²SCAN+rVV10 makes the clean slab a stronger magnet than rev-vdW-DF2 does (1.80 μB an atom against 1.67), and can stand apart on it: counted from CH₄ and H₂, it puts a C atom 0.67 eV higher, against at most 0.13 on the pure metals without spin.", "method": "Plane-wave PAW DFT. rev-vdW-DF2 made the structures and vibrations, from starts that learned potentials proposed, and r²SCAN+rVV10, optB88-vdW and RPBE are single points on those structures. optB88-vdW is close kin to rev-vdW-DF2, so their agreement shows little, and RPBE has no dispersion, so it binds large fragments too weakly. A star marks what is adsorbed. Each fragment is alone in its cell on a clean face, where a film that grows is crowded and rough. Energies are electronic, with no zero-point energy unless they say so. The slab is Co64, with its lowest 32 atoms held, in a cell of 0.85 nm² by 22.5 Å, with a dipole correction. Its k-mesh is 2×2 shifted for structures and 3×3 shifted for energies, which are extrapolated from a Gaussian smearing of 0.2 eV. Each energy had a search for lower electronic states. rev-vdW-DF2's also tested for a magnet, and the other methods have spin only where it found one. Free molecules and solids were relaxed in rev-vdW-DF2 too, in cells and meshes of their own, and each method has one cutoff for them and the slab. Atoms count as bonded within 1.22 times the sum of their covalent radii plus 0.1 Å, and hollows of different stacking aren't told apart. Wavenumbers are with the slab held still, so by the reduced mass the stretch of a bond to one of its atoms is too low, by up to about half where that atom is much the lighter.", "search": "The learned potential PET-MAD relaxed 112 starts, which were made by docking it at random sites. It then tried 96 changes to the lowest. Another learned potential relaxed 144 more starts. DFT relaxed 4 of the proposed structures.", "known_errors": ["Against 9 binding energies of H, O and small molecules on Ru, Rh and Ir, derived from measurements, the mean absolute error was 0.33 eV (29% of the mean size) in rev-vdW-DF2, 0.49 (43%) in r²SCAN+rVV10, 0.33 (29%) in optB88-vdW and 0.29 (25%) in RPBE. In rev-vdW-DF2, all of them were too strong. RPBE's error is mostly that of NH₃ and two alkanes, which it binds too weakly or not at all. In rev-vdW-DF2, 7 differences between them of over 0.2 eV (0.61 on average) were 25% off, and 100% had the right sign. So rev-vdW-DF2 missed our pass mark (0.2 eV and 25%, with differences under 50% off and 85% right in sign). Trends between faces are barely tested. No measured case had a halogen, a precursor or a large ligand, or was on Mo or a compound.", "A random 75 early fragments were searched again, about three times as hard and from another seed. In rev-vdW-DF2 that found a state over 0.1 eV lower (3% of a mean formation energy) in 6 of them, by at most 0.8 eV. The larger ones among them had had about 50 to 65 starts on PET-MAD, where later ones have 112."], "first_starts_that_became_something_else_on_PET-MAD": {"Me-amd* + Si*": 33, "SiN(C(CH3)(NCH3))(CH3)*": 29, "cyclo[C(CH3)(NCH3)N(CH3)Si]*": 15, "[CH3][N]1[Si]2[N]([CH3])[C]12[CH3]*": 7, "others": 12}, "formation_energy_eV": {"reaction": "4 CH4(g) + 2 NH3(g) + SiH4(g) → SiC(CH3)(NCH3)2* + 8.5 H2(g)", "rev-vdW-DF2": 3.45, "r²SCAN+rVV10": 4.14, "optB88-vdW": 3.53, "RPBE": 6.45, "range": "3.00 eV, 68% of their mean size (0.69 eV without RPBE)", "signs": "agree"}, "in_rev-vdW-DF2": {"bonded": "N to 2 Co (×2); Si to 3 Co", "bonds_to_the_slab_Å": {"N5–Co(s)": [1.97, 2.13], "Si11–Co(s)": [2.2, 2.35, 2.49], "N12–Co(s)": [1.99, 2.12]}, "own_bonds_Å": {"C1–N5": 1.47, "N5–C6": 1.44, "C6–C7": 1.51, "C6–Si11": 2.1, "C6–N12": 1.44, "N12–C13": 1.47}, "bader_charge_e": -0.42, "bader_charges_e": {"C1": 0.31, "N5": -1.01, "C6": 0.32, "C7": 0.03, "Si11": 0.56, "N12": -1.0, "C13": 0.3}, "work_function_eV": {"clean": 5.21, "with_it": 3.76}, "d_band_centre_of_the_bonded_atoms_when_clean_eV": -1.39, "moment_of_the_cell_μB": {"clean": 106.89, "with_it": 105.12}, "largest_move_of_a_slab_atom_Å": 0.19, "wavenumbers_cm-1": "89 104 118 135 154 197 212 221 250 272 278 300 328 363 391 452 463 499 568 710 880 992 995 1056 1062 1064 1084 1115 1177 1210 1348 1357 1367 1393 1395 1428 1434 1450 1469 2786 2799 2888 2903 2912 2960 2965 3034 3063", "poses_and_their_eV_above_it_on_the_structures_mesh": [["N to 2 Co (×2); Si to 3 Co", 0.0], ["N to 2 Co (×2); Si to 3 Co", 0.04]], "structure_Å": "C1 0.00 0.00 2.58; H2 -0.62 0.68 3.19; H3 -0.70 -0.60 1.96; H4 0.52 -0.72 3.24; N5 0.95 0.75 1.74; C6 1.93 1.47 2.50; C7 1.63 1.76 3.95; H8 0.84 2.53 4.03; H9 1.29 0.86 4.48; H10 2.52 2.12 4.48; Si11 3.30 0.01 1.85; N12 2.55 2.52 1.75; C13 3.54 3.25 2.56; H14 3.04 3.89 3.31; H15 4.24 2.56 3.07; H16 4.15 3.93 1.94; Co(s) 1.74 -0.47 0.17; Co(s) 0.45 1.59 0.02; Co(s) 4.34 -0.54 0.00; Co(s) 3.12 1.70 0.03; Co(s) 1.79 3.71 0.15"}, "doubts": ["Some of these results are doubtful; see the notes after them."], "notes_on_the_results": {"doubts": ["In DFT 1 of its 4 starts didn't stay whole, and the lowest of those became Me-amd* + Si*, so this minimum may be a high and short-lived one, whose energy is no guide to how strongly the face binds it."]}, "run_times": ["a search for a fragment's poses with the learned potential PET-MAD (80 atoms): 994 s on 16 vCPUs (AMD EPYC).", "relaxations with a learned potential, and not DFT (80 atoms): 32 s on one shared H100.", "rev-vdW-DF2 relaxation of a slab, 5 runs (64 to 80 atoms): 82 to 511 s each on 16 vCPUs (AMD EPYC, Intel Xeon).", "rev-vdW-DF2 single point on a slab, with a search for lower electronic states, 3 runs (64 to 80 atoms): 138 to 328 s each on 16 vCPUs (Intel Xeon).", "r²SCAN+rVV10 single point on a slab, with a search for lower electronic states, 2 runs (64 to 80 atoms): 241 to 355 s each on 16 vCPUs (AMD EPYC).", "optB88-vdW single point on a slab, with a search for lower electronic states, 2 runs (64 to 80 atoms): 277 to 371 s each on 16 vCPUs (Intel Xeon).", "RPBE single point on a slab, with a search for lower electronic states, 2 runs (64 to 80 atoms): 124 to 153 s each on 16 vCPUs (AMD EPYC).", "rev-vdW-DF2 force constants of an adsorbate by finite differences in the DFT code, 3 runs (80 atoms): 1,002 to 2,174 s each on 16 vCPUs (AMD EPYC, Intel Xeon)."]}